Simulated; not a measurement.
{"formula": "Ti4PN3", "space_group": "P6_3/mmc", "property": "relaxed structure and formation energy", "method": {"name": "r²SCAN", "program": "dft", "known_error": "On compounds other than oxides and halides in our tests, it missed measured formation enthalpies by 0.06 eV per atom and volumes by 1.6% on average. Its competing phases and elements may have used any of our builds. Put on one zero, their energies agreed within 0.13 meV per atom in nine of ten, but about one magnetic run in fifty ended in another state."}, "notes": ["A learned potential took the relaxation's first steps, and DFT finished it. No distortion of lower symmetry was looked for, except any that an order of spins or orbitals brings, so the crystal may be unstable against one.", "The hull is built from a list of measured and predicted phases of these elements, in the same method. Most of those were relaxed by a learned potential and then loosely by DFT, which in a few left the potential's cell as it was.", "In our tests the cohesive energies of 22 transition metals missed by 0.4 eV per atom on average, and a compound carries its elements' errors in proportion.", "The states at the Fermi level are averaged over about 0.1 eV.", "A label such as Ti1 counts that element's sites, in the structure's order.", "The formation energy is relative to ω-Ti (lower in r²SCAN than its usual form), black P (measured enthalpies usually start from red P or else from white P, which lies higher) and N₂ molecules.", "Our list of phases has no other structure of this formula, so none was compared."], "structure": {"cell": {"a": 3.06, "c": 21.176}, "sites": [["Ti", "4e", 0, 0, 0.1679], ["Ti", "4f", "1/3", "2/3", 0.0588], ["P", "2c", "1/3", "2/3", 0.25], ["N", "2a", 0, 0, 0], ["N", "4f", "1/3", "2/3", 0.6135]], "relaxed_in": "r²SCAN", "before_relaxation": {"source": "a calculated one from the Open Quantum Materials Database", "space_group": "P6_3/mmc", "cell": {"a": 3.054, "c": 21.339}, "sites": [["Ti", "4e", 0, 0, 0.1678], ["Ti", "4f", "1/3", "2/3", 0.0585], ["P", "2c", "1/3", "2/3", 0.25], ["N", "2a", 0, 0, 0], ["N", "4f", "1/3", "2/3", 0.6135]]}}, "values": {"formation_energy_eV_per_atom": -1.732, "energy_above_hull_meV_per_atom": 54, "cohesive_energy_eV_per_atom": 6.29, "band_gap_eV": 0.0, "states_at_fermi_level_per_eV_per_atom": 0.28, "unenhanced_sommerfeld_coefficient_mJ_per_K2_per_mol_of_atoms": 0.67, "density_g_per_cm3": 5.11, "volume_Å3_per_atom": 10.73, "magnetic_order": "none", "dimensions_of_bonding": 3, "is_polar": false, "nearest_neighbours_Å": {"Ti–N": 2.11, "Ti–P": 2.48}, "neighbours": {"Ti1": "3 N at 2.11 Å, 3 P at 2.48 Å and 10 Ti (3 at 2.91, 6 at 3.06 and 1 at 3.48 Å) [TiN₃P₃ octahedron, angles 76 to 95°]", "Ti2": "6 N (3 at 2.11 and 3 at 2.16 Å) and 12 Ti (3 at 2.91, 3 at 3.05 and 6 at 3.06 Å) [TiN₆ octahedron]", "P": "6 Ti at 2.48 Å", "N1": "6 Ti at 2.16 Å", "N2": "6 Ti at 2.11 Å"}, "lowest_mixture_of_other_formulas": [{"formula": "TiN", "space_group": "Fm-3m", "share_of_atoms": 0.75, "formation_energy_eV_per_atom": -1.943, "structure_is_from": "the Materials Project"}, {"formula": "TiP", "space_group": "P6_3/mmc", "share_of_atoms": 0.25, "formation_energy_eV_per_atom": -1.314, "structure_is_from": "the Materials Project"}], "energy_above_that_mixture_meV_per_atom": 54}, "notes_on_the_results": {"notes": ["Through its 3 P and 3 N, Ti1 shares a face with 1 Ti, edges with 9 Ti, and corners with 9 Ti (Ti–N/P–Ti 138 to 180°). Through its 6 N, Ti2 shares edges with 12 Ti, and corners with 6 Ti (Ti–N–Ti 180°).", "No lower state came from starting with parallel spins.", "It has no gap, as the valence and conduction bands overlap, by at least 0.65 eV."]}, "run_times": {"relaxation_and_ground_state": ["The learned potential PET-MAD, first guess at the structure, which DFT may not use (16 atoms): 12 s on 4 vCPUs (AMD EPYC).", "r²SCAN single point, 5 runs (16 atoms): from 11 s (288 k-points, light settings) to 17 s (288 k-points, spin-polarised, light settings) on 4 vCPUs (AMD EPYC), summing to 64 s.", "r²SCAN relaxation (16 atoms, 288 k-points, 6 steps): 7 s on 16 vCPUs (AMD EPYC).", "r²SCAN single point with band energies, 2 runs (16 atoms, 338 k-points): 11 s (bands at 153 k-points) and 16 s (bands at 346 k-points) on 16 vCPUs (AMD EPYC).", "r²SCAN single point with band energies, 2 runs (16 atoms, 338 k-points): 12 s (bands at 24 k-points) and 15 s (bands at 20 k-points) on 4 vCPUs (AMD EPYC).", "Together these used 16 vCPU-minutes."]}}